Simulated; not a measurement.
{"formula": "Co2MnSi", "space_group": "Fm-3m", "property": "thermal expansion", "method": {"name": "the quasi-harmonic approximation to first order (Grüneisen's relation), by finite displacements in r²SCAN", "program": "The DFT code for the forces and stresses, with our own scripts for the phonons and their sums", "known_error": "In our test of r²SCAN on 24 metals, mostly elements, the mean coefficient near 300 K was typically 10% from the measured one, and nine in ten were within 27%."}, "notes": ["The phonons are frozen waves at 3 special wavevectors, in supercells of up to 16 atoms, with the crystal pulled and pushed by up to 0.8%.", "The modes and the stiffness are kept as at 0 K, so above 300 K a real crystal's coefficient usually rises further than these do.", "The full quasi-harmonic approximation, which lets the crystal soften as it swells, is no surer than the first order. Here it takes each frequency as a straight line in the strain, which raised its value by 1 to 8% in our test on seven cubic crystals.", "In our test, a finer set of wavevectors typically moved the Grüneisen parameter of a group of modes by under 0.1, but by up to 0.4, and its mean frequency by up to 6%.", "Left out are defects, melting and other changes of phase, and any anharmonicity beyond the modes' shift with strain.", "The spins are held in their order of 0 K at every temperature, so the change of volume as that order is lost, as in Invar, is left out too, as is their heat capacity.", "In our test the first-order coefficient in plain r²SCAN was 15% too low for Ti, and 11% for Cu.", "In our test of r²SCAN on magnetic metals, the mean coefficient was 1% too high for Fe, 18% too high for Co, 19% too low for Ni (against values from memory), and 2.4 times the measured one for Cr, which is near its Néel point.", "The electrons are smeared by 0.25 eV, which weakens any anomaly that comes from the Fermi surface.", "A mean coefficient is over the directions, and at one temperature unless a range is named. The bulk moduli are Reuss's bound. Those at 0 and 300 K are the static lattice's at those temperatures' volumes, so they have only the softening that comes from swelling. The modes are grouped by frequency, and their Grüneisen parameters are weighted by heat capacity. Those, the thermal pressures and any compliances are at the volume of 0 K with zero-point motion, and the mean coefficient is the thermal pressure over three times the modulus there.", "The remaining notes are on the crystal's structure and ground state.", "r²SCAN can give a metal moments that are too large, or that the real one lacks, and can choose the wrong order."], "values": {"mean_linear_expansion_at_300_K_1e-6_per_K": 8.2, "mean_linear_expansion_by_temperature_1e-6_per_K": {"100 K": 3.4, "200 K": 7.0, "300 K": 8.2, "400 K": 8.8, "500 K": 9.0, "700 K": 9.3, "1000 K": 9.5, "1300 K": 9.6}, "mean_linear_expansion_from_300_to_1000_K_1e-6_per_K": 9.2, "fully_quasi_harmonic_expansion_at_300_K_1e-6_per_K": 8.6, "electrons_part_of_expansion_1e-6_per_K": 0.1, "mean_gruneisen_parameter_at_300_K": 1.71, "mean_frequency_by_third_of_the_modes_cm-1": {"lowest": 182, "middle": 259, "highest": 337}, "gruneisen_parameter_by_third_of_the_modes": {"lowest": 1.5, "middle": 1.7, "highest": 2.0}, "part_of_mean_expansion_by_third_of_the_modes_1e-6_per_K": {"lowest": 2.5, "middle": 2.7, "highest": 2.9}, "thermal_pressure_at_300_K_MPa_per_K": 5.7, "zero_point_swelling_percent_of_volume": 0.54, "volume_at_300_K_Å3_per_atom": 10.99, "density_at_300_K_g_per_cm3": 7.59, "static_bulk_modulus_GPa": 236, "bulk_modulus_at_0_K_GPa": 231, "bulk_modulus_at_300_K_GPa": 227, "heat_capacity_at_constant_pressure_at_300_K_J_per_K_mol_atoms": 22.3, "specific_heat_at_300_K_J_per_g_K": 0.444, "electrons_part_of_heat_capacity_J_per_K_mol_atoms": 0.2}, "measured": ["Measured: volume 11.09 Å³/atom (diffraction)."], "structure": {"cell": {"a": 5.584}, "sites": [["Co", "8c", 0.25, 0.25, 0.25], ["Mn", "4a", 0, 0, 0], ["Si", "4b", 0.5, 0.5, 0.5]], "relaxed_in": "r²SCAN", "starting_structure": "a calculated one from the Materials Project"}, "ground_state": {"method": "r²SCAN", "program": "dft", "energy_above_hull_meV_per_atom": 0, "magnetic_order": "ferromagnetic"}, "notes_on_the_results": {"notes": ["The wavevectors were chosen by the learned potential PET-OMat, which gives 8.6 × 10⁻⁶/K for the mean coefficient, on a structure that the potential relaxed and DFT didn't. In our tests such a set typically missed a denser one's mean coefficient by 1%, and one time in ten by 4%.", "No mode at these wavevectors has a negative Grüneisen parameter.", "In DFT the crystal passes our test of stability at the wavevectors that give these numbers, near the volume that zero-point motion gives it. It is stable throughout the zone in the learned potential PET-OMat, on a structure that the potential relaxed and DFT didn't.", "A separate calculation of its harmonic spectrum, by frozen waves, found no imaginary mode at its own wavevectors."]}, "run_times": {"this_property": ["The learned potential PET-OMat, relaxation, and quasi-harmonic phonons in supercells (4-atom unit cell): 42 s on 4 vCPUs (AMD EPYC).", "r²SCAN single point, 6 runs (4 atoms, 15×15×15 k-mesh, spin-polarised): 9 to 15 s each on 4 vCPUs (AMD EPYC), summing to 65 s.", "r²SCAN single point, 10 runs (16 atoms, spin-polarised): from 52 s (144 k-points) to 3.0 min (180 k-points) on 16 vCPUs, summing to 15 min.", "Together these used 4.0 vCPU-hours."]}}